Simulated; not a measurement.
{"material": "amorphous Si₃₈Ti₃₈Hf₂₄ oxide", "family": "amorphous high-κ oxides", "design": {"base": "Ti", "second": "Hf", "second_percent": 24, "third": "Si", "third_percent": 38, "fourth": null, "fourth_percent": 0, "nitrogen": 0}, "nominal_atomic_percent": {"Hf": 8.0, "O": 66.67, "Si": 12.67, "Ti": 12.67}, "method": "One cell of this glass, which learned potentials quenched from the melt and DFT then relaxed. One cell's values scatter about the glass's. Springs kept the hot anions from pairing. So fast a quench leaves more disorder than a real glass has, and the composition may really crystallise or unmix. VASP then calculated the cells in r²SCAN+rVV10 at one k-point, without spin. A cell counts as relaxed if no force is over 0.15 eV/Å. A learned potential proposes how the ions follow a strain or a field, and directions in which it slides are pinned. That can leave one cell's modulus a fifth too high. The moduli are Voigt's averages, an upper bound. Neighbours are counted within 1.32 times the cation's usual distance to its three nearest anions, and their means are over the cations. The mean bond length averages each kind of bond's median. The formation energy is from the elements' crystals and molecules, whose runs had their own cutoff and k-meshes, with no correction. The electrons' responses are plain r²SCAN's. The spectrum is of independent electrons on a finer mesh, with the empty bands raised by HSE06's shift. Tauc's line is fitted where α is 30,000 to 200,000 per cm, and no gap is given where it ends well below the cells' lowest transitions. The index is at 633 nm, from ε∞ in a finite field, with that spectrum's dispersion.", "check_against_measurements": {"summary": "Against measurements on dense films and bulk glasses of oxides and oxynitrides, this method's mean error, and its root-mean-square error in a change, were: density 1% low and 5% (45 cases); Young's modulus 18% low and 21% (29 cases); index 1% high and 3% (34 cases); dielectric constant κ 3% low and 37% (76 cases); Tauc gap 13% low and 23% (31 cases, and 1 with no value). Over amorphous materials of all sorts, they were 1% high and 2% for 50 bond lengths, and 1% high and 13% for 53 coordination numbers. No formation energy or thermal conductivity was compared.", "properties": {"density": {"bar": "met", "least_change_taken_as_resolved": "12%"}, "Young's modulus": {"bar": "missed, with an error in a change of 21% (23% among films), against a bar of 11% and 64% for predicting no change", "least_change_taken_as_resolved": "26%"}, "refractive index": {"bar": "missed, with an error in a change of 4.1% among films, against a bar of 3.5% and 19% for predicting no change", "least_change_taken_as_resolved": "7%"}, "dielectric constant κ": {"bar": "missed, with an error in a change of 37% (45% among films), against a bar of 15% and 90% for predicting no change", "least_change_taken_as_resolved": "57%"}, "Tauc gap": {"bar": "missed, with an error in a change of 23%, against a bar of 9% and 39% for predicting no change", "least_change_taken_as_resolved": "26%"}, "mean bond length": {"bar": "missed, with an error in a change of 2.7% among films, against a bar of 2% and 22% for predicting no change", "least_change_taken_as_resolved": "4%"}, "mean coordination number": {"bar": "missed, with an error in a change of 13% (15% among films), against a bar of 10% and 69% for predicting no change", "least_change_taken_as_resolved": "17%"}}}, "atoms_in_the_cell": {"Hf": 8, "O": 64, "Si": 12, "Ti": 12}, "density_g_per_cm3": 4.742, "youngs_modulus_gpa": 94.887, "mean_coordination": 4.969, "mean_bond_length_angstrom": 1.869, "formation_energy_ev_per_atom": -3.242, "static_dielectric_constant": 14.767, "refractive_index": 1.978, "tauc_gap_ev": 4.476, "bulk_modulus_gpa": 80.882, "shear_modulus_gpa": 36.37, "electronic_dielectric_constant": 3.769, "hse06_gap_between_levels_at_gamma_ev": 4.151, "failures": [], "structure_from_the_learned_potential": {"cubic_cell_side_angstrom": 10.566, "positions_angstrom": {"Hf": [[1.45, 8.97, 5.393], [8.675, 9.78, 6.954], [1.285, 9.432, 2.105], [7.983, 0.272, 1.579], [9.428, 7.315, 3.122], [8.19, 4.319, 2.194], [4.574, 2.263, 5.394], [7.493, 7.786, 0.471]], "O": [[2.982, 6.695, 0.674], [8.755, 2.588, 8.447], [0.033, 8.874, 3.591], [3.839, 1.697, 3.476], [6.089, 4.028, 2.398], [7.092, 6.443, 9.311], [0.601, 2.787, 3.768], [7.895, 6.314, 1.752], [9.346, 6.338, 4.946], [0.862, 5.519, 10.49], [8.64, 0.795, 3.341], [6.726, 1.797, 1.363], [5.642, 1.504, 9.337], [1.882, 10.374, 4.131], [4.255, 4.146, 4.359], [4.657, 9.653, 8.711], [4.484, 0.61, 6.578], [1.762, 0.917, 1.871], [9.852, 3.771, 6.201], [6.417, 3.924, 8.99], [8.446, 7.764, 7.312], [9.075, 8.004, 9.901], [6.409, 2.522, 6.471], [4.589, 5.75, 8.292], [10.292, 9.149, 6.08], [9.325, 0.982, 0.343], [8.939, 3.649, 0.545], [0.825, 7.759, 8.878], [9.879, 10.036, 8.537], [6.605, 5.521, 4.427], [0.618, 7.354, 1.762], [2.181, 10.374, 7.297], [1.561, 4.846, 5.232], [5.38, 7.823, 0.952], [3.943, 6.234, 5.684], [3.238, 8.984, 2.114], [7.708, 5.39, 7.049], [7.173, 0.071, 8.13], [1.771, 5.499, 8.018], [3.615, 3.371, 7.126], [8.532, 8.853, 1.775], [5.063, 8.545, 4.437], [6.569, 9.796, 0.036], [1.031, 2.71, 0.056], [1.959, 5.187, 2.487], [9.879, 5.21, 2.879], [6.246, 9.936, 2.792], [6.133, 7.524, 6.459], [3.78, 3.072, 1.126], [2.056, 7.364, 4.376], [7.181, 10.246, 5.336], [0.559, 2.185, 7.872], [2.918, 1.578, 9.159], [9.062, 1.267, 6.227], [8.515, 3.337, 3.978], [6.121, 1.949, 4.008], [0.64, 9.542, 0.232], [3.563, 8.572, 6.531], [4.318, 0.637, 1.012], [7.673, 8.021, 4.156], [4.526, 6.09, 2.764], [5.27, 5.422, 0.238], [2.442, 1.951, 5.554], [9.72, 5.694, 8.623]], "Si": [[10.41, 8.916, 9.549], [3.778, 9.979, 7.37], [1.546, 6.135, 1.246], [0.662, 6.146, 9.01], [4.726, 7.669, 5.774], [9.716, 2.478, 7.102], [5.794, 5.345, 9.28], [4.48, 6.475, 1.163], [6.57, 9.208, 4.253], [8.346, 6.391, 8.159], [5.985, 10.502, 9.213], [5.412, 4.935, 3.554]], "Ti": [[2.628, 1.873, 0.419], [6.814, 2.352, 8.198], [2.285, 1.75, 7.495], [7.629, 6.518, 5.616], [7.824, 1.699, 4.638], [3.3, 5.127, 7.164], [9.887, 2.475, 10.149], [2.004, 1.581, 3.73], [10.383, 4.229, 4.489], [4.794, 9.601, 1.61], [2.643, 5.685, 4.134], [5.143, 2.219, 2.086]]}}, "structure_relaxed_by_dft": {"cubic_cell_side_angstrom": 10.561, "positions_angstrom": {"Hf": [[1.441, 8.959, 5.374], [8.669, 9.785, 6.945], [1.274, 9.424, 2.109], [7.987, 0.277, 1.58], [9.422, 7.306, 3.115], [8.174, 4.319, 2.184], [4.58, 2.251, 5.386], [7.497, 7.791, 0.482]], "O": [[2.978, 6.716, 0.678], [8.746, 2.583, 8.446], [0.033, 8.868, 3.612], [3.837, 1.692, 3.468], [6.082, 4.028, 2.408], [7.096, 6.443, 9.327], [0.573, 2.767, 3.759], [7.88, 6.313, 1.758], [9.344, 6.335, 4.946], [0.867, 5.517, 10.474], [8.656, 0.787, 3.343], [6.741, 1.816, 1.372], [5.624, 1.509, 9.334], [1.886, 10.372, 4.12], [4.256, 4.138, 4.372], [4.648, 9.65, 8.707], [4.499, 0.574, 6.535], [1.756, 0.907, 1.862], [9.826, 3.779, 6.201], [6.429, 3.922, 9.003], [8.428, 7.77, 7.302], [9.076, 7.979, 9.886], [6.399, 2.526, 6.472], [4.612, 5.759, 8.298], [10.29, 9.141, 6.095], [9.334, 0.991, 0.347], [8.921, 3.672, 0.522], [0.838, 7.753, 8.856], [9.86, 10.037, 8.536], [6.596, 5.53, 4.438], [0.611, 7.341, 1.776], [2.18, 10.386, 7.278], [1.523, 4.837, 5.182], [5.382, 7.829, 0.964], [3.932, 6.217, 5.69], [3.232, 8.981, 2.13], [7.701, 5.4, 7.06], [7.167, 0.084, 8.126], [1.783, 5.472, 7.997], [3.637, 3.35, 7.129], [8.552, 8.856, 1.77], [5.057, 8.537, 4.436], [6.58, 9.802, 0.039], [1.028, 2.719, 0.059], [1.964, 5.161, 2.466], [9.865, 5.196, 2.872], [6.253, 9.93, 2.788], [6.121, 7.521, 6.466], [3.772, 3.073, 1.122], [2.064, 7.355, 4.345], [7.176, 10.245, 5.334], [0.562, 2.199, 7.866], [2.91, 1.563, 9.161], [9.065, 1.27, 6.222], [8.482, 3.335, 3.968], [6.123, 1.938, 4.007], [0.651, 9.523, 0.227], [3.545, 8.554, 6.525], [4.324, 0.639, 1.02], [7.671, 8.016, 4.156], [4.519, 6.091, 2.772], [5.261, 5.418, 0.255], [2.441, 1.96, 5.548], [9.729, 5.687, 8.6]], "Si": [[10.41, 8.906, 9.533], [3.772, 9.965, 7.356], [1.546, 6.13, 1.24], [0.678, 6.139, 8.987], [4.715, 7.655, 5.773], [9.709, 2.486, 7.103], [5.808, 5.342, 9.298], [4.475, 6.485, 1.17], [6.567, 9.203, 4.253], [8.352, 6.405, 8.172], [5.978, 10.5, 9.211], [5.409, 4.937, 3.565]], "Ti": [[2.616, 1.87, 0.416], [6.806, 2.35, 8.199], [2.284, 1.759, 7.487], [7.635, 6.52, 5.625], [7.829, 1.694, 4.634], [3.339, 5.11, 7.183], [9.875, 2.487, 10.147], [1.993, 1.586, 3.725], [10.359, 4.223, 4.484], [4.783, 9.594, 1.625], [2.635, 5.673, 4.113], [5.137, 2.223, 2.08]]}}, "run_times": ["melt and quench on the learned potential PET-MAD-S 1.6 (with VASP's single points, to correct its pressure), 4 runs (96 to 102 atoms): 7,144 to 7,929 s each on 4 vCPUs (AMD EPYC).", "r²SCAN+rVV10 relaxation in VASP, 6 runs (96 to 102 atoms): 396 to 1,461 s each on 16 vCPUs (AMD EPYC, Intel Xeon).", "r²SCAN response to a field in VASP, 4 runs (96 to 102 atoms): 834 to 1,687 s each on 16 vCPUs (AMD EPYC, Intel Xeon).", "r²SCAN+rVV10 force constants in VASP, 4 runs (96 to 102 atoms): 812 to 1,068 s each on 16 vCPUs (AMD EPYC, Intel Xeon).", "r²SCAN+rVV10 elastic constants in VASP, 5 runs (96 to 102 atoms): 1,096 to 5,237 s each on 16 vCPUs (AMD EPYC, Intel Xeon).", "HSE06 levels in VASP, 4 runs (96 to 102 atoms): 163 to 293 s each on 16 vCPUs (AMD EPYC, Intel Xeon).", "r²SCAN optical spectrum in VASP, 4 runs (96 to 102 atoms): 532 to 1,580 s each on 16 vCPUs (AMD EPYC, Intel Xeon).", "melt and quench on the learned potential PET-MAD-S 1.6, 2 runs (102 atoms): 4,267 to 4,796 s each on 4 vCPUs (Intel Xeon).", "r²SCAN+rVV10 elastic constants in VASP, with no result: 1,642 s on 16 vCPUs (AMD EPYC)."]}